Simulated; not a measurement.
{"formula": "Rh4Pt3Cu", "space_group": "C2/m", "property": "optical response and colour of a metal", "method": {"name": "r²SCAN", "program": "dft", "known_error": "In our tests on 21 metals, its reflectance near 633 nm missed the measured one by 4 percentage points in the median, but by 19 to 28 in copper, TiN and AuAl₂, and in an earlier test by 38 in VN."}, "notes": ["The spectrum is that of independent particles, without local fields or spin–orbit coupling. The free electrons' damping isn't calculated, but taken as 0.1 eV. The transitions between bands are smeared by 0.1 eV, and their lifetimes, which would smooth peaks and dips, are left out.", "A reflectance is a flat surface's at normal incidence, and the colour is that of its mirror reflection in daylight. They and ε are means over polarisations. The film is free-standing and has that mean ε, and the sunlight is AM1.5G. The sphere is far smaller than the wavelength, and a value for a range is a mean over photon energy.", "The lowest plasmon is taken as the first energy at which ε₁ rises through zero with an ε₂ under 2, or under 5 if that zero is sharp."], "structure": {"cell": {"a": 8.531, "b": 3.851, "c": 7.67, "beta": 116.61}, "sites": [["Rh", "4i", 0.248, 0, 0.8702], ["Rh", "4i", 0.2487, 0, 0.3785], ["Pt", "2a", 0, 0, 0], ["Pt", "4i", 0.4988, 0, 0.2568], ["Cu", "2c", 0, 0, 0.5]], "relaxed_in": "r²SCAN", "starting_structure": "a calculated one from the Alexandria database"}, "values": {"unscreened_plasma_energy_of_free_electrons_eV": 4.11, "least_unscreened_plasma_energy_over_polarisations_eV": 3.72, "polarisation_of_plasmon_and_onset": "in the direction in which the crystal conducts best", "lowest_plasmon_eV": null, "interband_onset_eV": null, "reflectance_percent": {"450 nm": 73, "550 nm": 77, "633 nm": 79, "650 nm": 79}, "permittivity_at_633_nm": {"ε1": -27, "ε2": 26}, "interband_ε2": {"0.5 eV": 306, "0.75 eV": 166, "1 eV": 85, "1.25 eV": 55, "1.5 eV": 40, "2 eV": 25, "3 eV": 13, "5 eV": 4.7}, "plasmonic_quality_−ε1/ε2_at_633_nm": 1.1, "colour_CIELAB": {"L*": 90, "a*": 0, "b*": 3, "C*": 3}, "sunlight_absorbed_by_an_opaque_piece_percent": 19, "daylight_through_a_10_nm_film_percent": 14, "width_of_hyperbolic_range_eV": 0.0, "absorption_of_a_small_sphere_in_water_um2_per_um3": {"400 to 700 nm": 9.0, "700 to 1350 nm": 1.6}, "mean_interband_ε2_from_800_to_2500_nm": 113}, "ground_state": {"method": "r²SCAN", "program": "dft", "energy_above_hull_meV_per_atom": 56, "magnetic_order": "none"}, "notes_on_the_results": {"notes": ["The free electrons' plasma energy is 4.11 eV (4.3 along b, 4.3 at 23° from c and 3.7 at 49° from a). The plasmon is given for light polarised in the direction in which the crystal conducts best. That polarisation's ε₁ first rises through zero at 8.26 eV, but with an ε₂ of 2.5 that is too damped to count as a plasmon. With such a loss a zero counts only if its width is under a fifth of its energy, and this one's width is 3.54 eV. That polarisation has no plasmon up to 24 eV.", "For light polarised in the direction in which the crystal conducts best, the ε₂ of the transitions between bands is already over 1 at 0.3 eV, the lowest energy that is looked at, so no onset is given.", "The absorption of a small sphere of it in water has no strong, clear peak between 0.5 and 5 eV, but rises to 109 μm² per μm³ by 5 eV. The sphere's plasmon needs ε₁ near −3.5 and a small ε₂."]}, "run_times": {"this_property": ["r²SCAN single point with independent-particle optics (8 atoms, 540 k-points, 143 bands, k·p interpolation between the k-points): 2.1 min on 4 vCPUs (AMD EPYC)."]}}